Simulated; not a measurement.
{"formula": "Si2ON2", "space_group": "Cmc2_1", "property": "point defect", "of": {"defect": "Mg on Si's site"}, "method": {"name": "HSE06 supercell at one k-point, with the atoms relaxed from where r²SCAN left them after a search in PBEsol, and corrected for its size, with r²SCAN's changes of energy in a larger supercell of 160 atoms", "program": "VASP 6.6.1, with our DFT code for the band gap and the permittivities, and pydefect 0.10.1 for the correction", "known_error": "This sort of defect wasn't checked systematically, but donors' levels deeper than 0.1 eV were 0.3 eV from measured ones on average, and anion vacancies' 0.5 eV; it binds localised holes less deeply than our study in r²SCAN, by up to 2 eV in the widest gaps; those tests had no larger supercell and no relaxation in the hybrid. This method failed a later check on impurities of many sorts, though it would have passed without the cases in Ge. It missed 11 of 52 measured levels, and we allowed at most a fifth. With each missed one put at a band edge, it was off by 17% of the gap on average, and a guess of mid-gap by 24%. That leaves out 54 more, which it hadn't settled or hadn't been run for. Of the 33 in hosts other than Ge it missed 2, and was off by 9%, against that guess's 24%."}, "notes": ["Charges from +4 to −2 were calculated, in a supercell of 80 atoms whose images lie 10.5 Å apart. There, at one mean-value k-point, away from Γ, VASP relaxed 58 defect structures with PBEsol, and then, with r²SCAN, the best at each charge that the defect held. A relaxation stops, often at its first step in the second functional, once it is predicted to gain under 4 meV more in the first or 8 meV in the second, and that gain is counted. One that runs out of steps may have up to 50 meV left. The size correction (after Kumagai and Oba) uses a static permittivity of 5.3 to 6.4 by axis.", "The remaining notes are on the crystal's structure and ground state.", "The gap in r²SCAN is typically 20 to 30% too narrow, by our tests."], "caution": "Some of these results are doubtful; see the notes after them.", "values": {"host_band_gap_eV": 6.59, "stable_charges": null, "transition_levels": [{"charges": "+4/+2", "above_valence_band_eV": null, "below_conduction_band_eV": null}, {"charges": "+2/0", "above_valence_band_eV": 0.54, "below_conduction_band_eV": 6.05}, {"charges": "0/-1", "above_valence_band_eV": 1.2, "below_conduction_band_eV": 5.39}, {"charges": "-1/-2", "above_valence_band_eV": 1.86, "below_conduction_band_eV": 4.73}], "capture_of_a_carrier": {"charge_before": -1, "captures": "electron", "zero_phonon_line_eV": 4.73, "relaxation_energy_eV": 1.13, "mean_phonon_energy_meV": 96, "huang_rhys_factor": 11.8, "classical_barrier_to_nonradiative_capture_eV": 2.86, "emission_peak_if_radiative_eV": 3.6, "emission_width_at_300_K_eV": 0.79}}, "structure": {"cell": {"a": 8.885, "b": 5.501, "c": 4.856}, "sites": [["Si", "8b", 0.1768, 0.1506, 0], ["O", "4a", 0, 0.2108, 0.0513], ["N", "8b", 0.2183, 0.1241, 0.6552]], "relaxed_in": "r²SCAN", "starting_structure": "a measured one from the Crystallography Open Database"}, "ground_state": {"method": "r²SCAN", "program": "our DFT code", "energy_above_hull_meV_per_atom": 0, "magnetic_order": "none"}, "notes_on_the_results": {"notes": ["VASP then relaxed the perfect cell and eight of the defect's structures in HSE06, on the same lattice. The perfect cell's atoms moved by up to 0.03 Å, which gained 0.02 eV, and the defect's structures were given the same moves beforehand. The valence-band top is the perfect cell's highest level, moved by r²SCAN's step from its k-point to the true top. The gap of 6.59 eV is HSE06's by our DFT code on r²SCAN's structure, less the 0.02 eV by which relaxing narrowed it at the cell's k-point.", "With r²SCAN, VASP also relaxed the states that are stable or nearly so in a larger supercell, of 160 atoms whose images lie 13.2 Å apart, and corrected them likewise. That changed their energies by +0.13 eV at +4, +0.22 eV at +2, −0.10 eV at 0, −0.10 eV at −1 and −0.17 eV at −2. HSE06 wasn't run in that cell, and its energies at those charges are given the same changes.", "As the Fermi level rises through the gap, the defect's charge seems to go from +4 to +2, then 0, then −1, then −2. (+4/+2) isn't settled: at a charge of +3, its electron might trap itself in so polar a crystal, and no distortion that would trap it was calculated. Whatever that state's energy, the charges +4 and +2 cross 0.28 eV above the valence-band top and 6.31 eV below the conduction-band bottom. The charge of +2 may not be stable at all, since the state at a charge of +3 may lie lower. (+2/0) lies 0.54 eV above the valence-band top and 6.05 eV below the conduction-band bottom. It takes more than one electron at once (negative U), and there the charge +1 lies 0.21 eV higher. (0/−1) lies 1.20 eV above the valence-band top and 5.39 eV below the conduction-band bottom. (−1/−2) lies 1.86 eV above the valence-band top and 4.73 eV below the conduction-band bottom.", "Counting from the valence-band top, the study from r²SCAN's energies, in HSE06's gap of 6.61 eV on r²SCAN's structure, has (+4/+2) unsettled at 0.28 eV; (+2/0) unsettled at 0.35 eV; (0/−1) unsettled at 0.83 eV; (−1/−2) at 2.52 eV. That study's energy at a charge of −1 isn't plain r²SCAN's, whose self-interaction tends to spread a carrier. The trapped hole's energy is taken from its orbital, as calculated in the same structure without that carrier.", "At a charge of −2, it has 1 O at 1.84 Å and 3 N at 1.95 to 1.98 Å, where Si had 1 O at 1.62 Å and 3 N at 1.72 Å. At a charge of −1, with one unpaired electron and 77% of the atoms' spin on one N, it has 1 O at 1.81 Å and 3 N at 1.93 to 2.07 Å, where Si had 1 O at 1.62 Å and 3 N at 1.72 Å, and lies 0.3 Å off the site. At a charge of 0, with two unpaired electrons and 76% of the atoms' spin on two N, it has 1 O at 1.79 Å and 3 N at 1.93 to 2.05 Å, where Si had 1 O at 1.62 Å and 3 N at 1.72 Å, and lies 0.3 Å off the site. At a charge of +2, it has 2 O at 1.87 to 2.23 Å and 2 N at 2.30 Å, where Si had 1 O at 1.62 Å and 3 N at 1.72 Å (of which 3 N are now 3.25 to 3.95 Å away), and lies 3.2 Å off the site, and one N atom has moved 1.8 Å towards the defect's site, and two N have formed a bond of 1.30 Å. At a charge of +4, it has 2 O at 1.87 to 2.19 Å and 1 N at 2.26 Å, where Si had 1 O at 1.62 Å and 3 N at 1.72 Å (of which 3 N are now 3.17 to 3.87 Å away), and lies 3.1 Å off the site, and one N atom has moved 1.7 Å towards the defect's site, and two N have formed a bond of 1.31 Å.", "The defect's own relaxation in HSE06 gained 0.03 eV at +4, 0.02 eV at +2, 0.05 eV at +1, 0.05 eV at 0, 0.01 eV at −1 and 0.01 eV at −2. With self-interaction taken out, the study in r²SCAN traps a hole 2.52 eV from the valence-band top, at a charge of −1. Methods can differ by half an eV or more on such a carrier, even on one structure.", "At a charge of −1 the defect can capture an electron from the conduction-band bottom, which frees 4.73 eV. The atoms then move, by 1.4 amu^½ Å in mass-weighted distance, and give 1.13 eV to phonons, so the emission peaks at 3.60 eV. Of that relaxation, 0.28 eV is the correction for the cell's size, mostly for the ions' polarisation beyond it. The motion and its forces are only those within the cell. By the forces that set off that motion, the phonons' mean energy is 96 meV, and so the Huang–Rhys factor is 12. That makes the band 0.77 eV wide at half its height in the cold, and 0.79 eV at 300 K. The two states' parabolas cross 2.9 eV up, which is the classical barrier to capture without light. Any error in HSE06's gap passes into these energies. Stiff modes rule the phonons' mean energy, so the Huang–Rhys factor is a lower bound. In our one test, HSE06 put the emission of C in GaN 0.6 eV too low.", "These further numbers aren't settled. A state at a charge of +3 isn't counted, since a carrier is held only weakly or loosely, and a distortion that wasn't calculated might trap it. If it is counted, then by HSE06's own states, at +4, +3, +2, +1, 0, −1 and −2, the metastable (+4/+3) lies 0.57 eV above the valence-band top, and the uncounted state at a charge of +3 misses being stable by 0.29 eV.", "Each charge's spin was chosen at a k-point that splits degenerate levels, and in PBEsol unless another came close there, so a higher one may be the true one. At a charge of +2 and +4 it has moved so far that it is really an interstitial beside a vacancy. This Mg has no valence electron left to give once the defect's charge is −2, so at +2 and +4 the further holes are on the host's atoms. Only the nearest neighbours are listed, so longer bonds may be left out.", "In the study in r²SCAN, the last hole at a charge of +2 is bound hardly more deeply, if at all, than one that traps itself in the perfect crystal, which gains 0.26 eV with its self-interaction avoided. So it may belong or pass to the host, and that charge may not be stable. HSE06 often makes so wide a gap too narrow, by a few tenths of an eV or, in the widest, by over 2 eV, so levels may lie further from one edge or both than is given, and one just inside the true gap may be missed.", "This defect has no settled list of stable charges in r²SCAN or HSE06, so the functionals aren't compared on those, or on whether it has donor or acceptor levels. The one level that can be compared is (−1/−2): r²SCAN and HSE06 put it 38% and 28% of the way up their gaps, and differ by 10% of the gap. Levels that aren't settled in r²SCAN or HSE06 are left out of this comparison, and the functionals may differ more on those. These results aren't independent: the hybrid starts from r²SCAN's structures and spins and tries no other charge, and r²SCAN takes HSE06's band edges. The defect wasn't calculated in DD-RSH-CAM.", "Across a series of dopants on Si's site in this crystal, r²SCAN, HSE06 and DD-RSH-CAM mostly agree on the trend of the levels that all three give as values. Among 9 dopants, 36 pairs of those levels have the same charges and lie at least 5% of the gap apart in some functional, and all three put 34 of these pairs in the same order. That leaves out any level that one of them doesn't settle, on which they may agree less. On whether a dopant can turn positive, negative, both or neither anywhere in the gap, they agree for 6 of the 7 whose stable charges all three give."]}, "run_times": {"this_property": ["Our DFT code, r²SCAN single point (10 atoms, 72 k-points): 4 s on 4 vCPUs (AMD EPYC).", "Our DFT code, HSE06 single point with band energies (10 atoms, 60 k-points, bands at 2 k-points): 28 s on 16 vCPUs (AMD EPYC).", "Our DFT code, r²SCAN single point with band energies (10 atoms, 180 k-points, bands at 4 k-points): 5 s on 4 vCPUs (AMD EPYC).", "Our DFT code, r²SCAN DFPT Γ-point phonons, permittivity and Born charges with their ground state (10 atoms, 72 k-points, further k-points of its own for the field's response): 14 s on 16 vCPUs (AMD EPYC).", "pydefect, finite-size charge corrections, 72 runs: 1 to 3 s each on 4 vCPUs, summing to 2.5 min.", "Its runs, timed or not, include those on the perfect crystal, and the semilocal search for the defect's structures."]}}